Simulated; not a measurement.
{"formula": "Cs3V2Cl9", "space_group": "P6_3/mmc", "property": "lattice thermal conductivity", "of": {"temperature_K": 300}, "method": {"name": "the phonons' Boltzmann equation with three-phonon, four-phonon and isotope scattering but none by spins, and wave-like tunnelling between branches, on forces from r²SCAN+U+rVV10", "program": "The DFT code, phono3py 4.13 and FourPhonon 1.3, with our own scripts for the force constants", "known_error": "In our test of r²SCAN near 300 K on 7 crystals with such strongly damped phonons, it was typically a factor of 1.4 from the measured value, and mostly too low. None of those was a metal or a magnet, or held hydrogen."}, "notes": ["The crystal is taken as perfectly ordered, and any mixing of its elements on one kind of site, as in a solid solution, would usually lower the conductivity, and greatly if their masses differ widely.", "The conductivity is a mean over directions, for the perfect lattice as it is at 0 K, whether or not that survives to this temperature.", "The force constants were fitted to the forces in 46 randomly displaced supercells, with Born charges found by perturbation theory with PBEsol+U, on the crystal as relaxed in that, with a U of 2.4 eV on V.", "The forces are those of the antiferromagnetic state that was calculated, at 0 K. Heat that the spins carry is left out, and so is their scattering of phonons. That scattering would lower the lattice's part, above all where the spins are disordered. In our test at 300 K, MnF₂, MnO and MnTe, and NiO and Fe₂O₃ with a U, came out at 0.7 to 1.4 times their measured conductivities, but Cr₂O₃ at 3.4 times.", "The strongest bonds set the cubic forces' share, which says little of a loosely held atom.", "The carriers' medians are weighted by the heat that each mode carries, and that of the free path needn't be the product of the other two. These medians follow whichever modes still carry the heat, so more scattering can raise them.", "Branches are counted from the lowest at each wavevector.", "The phonons' mesh has 243 wavevectors, and a listed mode's share of the heat is that of all its equivalent wavevectors together. The modes nearest Γ also stand for the longer waves that the mesh misses, so their shares, and those of the lowest frequencies, depend on the mesh.", "Tunnelling between branches is in the conductivity, and is left out of the shares of the heat and of the medians.", "An element's sites are numbered in the order in which the structure lists them.", "The heat capacity and the diffusivity too are the vibrations' alone.", "Wavevectors q are in the reciprocal axes of the conventional cell.", "The remaining notes are on the crystal's structure and ground state.", "In our tests on five chlorides and bromides, the gap in r²SCAN with a U was up to 1.5 eV too narrow.", "r²SCAN+U+rVV10 can choose the wrong magnetic order, or give one to a crystal that really has none."], "caution": "Some of these results are doubtful; see the notes after them.", "structure": {"cell": {"a": 7.19, "c": 17.747}, "sites": [["Cs", "2b", 0, 0, 0.25], ["Cs", "4f", "1/3", "2/3", 0.0799], ["V", "4f", "1/3", "2/3", 0.6569], ["Cl", "6h", 0.5152, 0.0304, 0.25], ["Cl", "12k", 0.1748, 0.3496, 0.5899]], "relaxed_in": "r²SCAN+U+rVV10 (U = 1 eV on V)", "starting_structure": "a calculated one from the Materials Project"}, "values": {"conductivity_W_per_m_K": 0.6, "conductivity_by_axis_W_per_m_K": {"a": 0.62, "b": 0.62, "c": 0.54}, "isotopically_pure_conductivity_W_per_m_K": 0.6, "conductivity_in_100_nm_grains_W_per_m_K": 0.5, "conductivity_by_axis_within_one_100_nm_grain_W_per_m_K": {"a": 0.52, "b": 0.52, "c": 0.47}, "frequency_below_which_heat_is_carried_in_100_nm_grains_cm-1": {"50%": 28, "90%": 65}, "percent_of_heat_by_the_lowest_three_branches_in_100_nm_grains": 50, "lattice_thermal_diffusivity_mm2_per_s": 0.43, "isochoric_heat_capacity_MJ_per_m3_K": 1.38, "heat_carriers": {"median_free_path_nm": 15, "median_speed_km_per_s": 1.5, "median_lifetime_ps": 7.0, "percent_of_heat_capacity_that_carries_half_the_heat": 0.66}, "frequency_below_which_heat_is_carried_cm-1": {"50%": 24, "90%": 60}, "percent_of_heat_by_frequency_cm-1": {"0 to 20": 41, "20 to 40": 39, "40 to 60": 10, "60 to 80": 4, "80 to 100": 1, "100 to 120": 1, "over 120": 5}, "percent_of_heat_by_branch": {"1": 18, "2": 21, "3": 16, "4": 7, "5": 16, "6": 4, "7 to 84": 18}, "modes_that_carry_the_most_heat": [{"branch": 3, "at": "q = (1/9, 0, 0)", "equivalent_wavevectors": 6, "frequency_cm-1": 18, "speed_km_per_s": 2.9, "lifetime_ps": 25, "percent_of_heat": 9.9}, {"branch": 2, "at": "q = (1/9, 0, 1/3)", "equivalent_wavevectors": 12, "frequency_cm-1": 16, "speed_km_per_s": 1.8, "lifetime_ps": 21, "percent_of_heat": 5.8}, {"branch": 5, "at": "q = (1/9, 0, 1/3)", "equivalent_wavevectors": 12, "frequency_cm-1": 24, "speed_km_per_s": 2.5, "lifetime_ps": 8.8, "percent_of_heat": 4.8}, {"branch": 1, "at": "q = (1/9, 0, 0)", "equivalent_wavevectors": 6, "frequency_cm-1": 8, "speed_km_per_s": 1.4, "lifetime_ps": 46, "percent_of_heat": 4.0}, {"branch": 1, "at": "q = (1/9, 0, 1/3)", "equivalent_wavevectors": 12, "frequency_cm-1": 13, "speed_km_per_s": 1.5, "lifetime_ps": 19, "percent_of_heat": 3.8}, {"branch": 2, "at": "q = (1/9, 0, 0)", "equivalent_wavevectors": 6, "frequency_cm-1": 9, "speed_km_per_s": 1.6, "lifetime_ps": 32, "percent_of_heat": 3.5}, {"branch": 5, "at": "q = (2/9, 0, 1/3)", "equivalent_wavevectors": 12, "frequency_cm-1": 37, "speed_km_per_s": 2.5, "lifetime_ps": 7.0, "percent_of_heat": 2.8}, {"branch": 5, "at": "q = (0, 0, 1/3)", "equivalent_wavevectors": 2, "frequency_cm-1": 19, "speed_km_per_s": 2.9, "lifetime_ps": 16, "percent_of_heat": 2.6}], "heat_capacity_weighted_anharmonic_linewidth_percent_of_frequency": 5.1, "cubic_forces_at_classical_thermal_displacements_percent_of_harmonic": 25, "four_phonon_percent_of_heat_carrying_phonons_scattering": 12, "tunnelling_percent_of_conductivity": 20}, "ground_state": {"method": "r²SCAN+U+rVV10", "program": "dft", "energy_above_hull_meV_per_atom": 0, "magnetic_order": "antiferromagnetic", "kind_of_order_is_decided_in_this_method": false}, "notes_on_the_results": {"notes": ["Those differ slightly, which adds to the error of any difference between the runs, and can by itself fail a check.", "The conductivity would be 12% higher without four-phonon scattering, and 1% lower in the relaxation-time approximation.", "Our own correction for the longest sound waves, which phono3py's mesh samples poorly, gives 12% of the conductivity.", "The grains' walls are taken to scatter every phonon. The conductivity in grains includes 0.12 W/(m K) of tunnelling, which was calculated again with the walls' scattering added to the modes' widths. The values by axis within one grain include tunnelling.", "Tunnelling isn't calculated again for the mean values without four-phonon scattering and with one isotope of each element, but is held at 0.12 W/(m K).", "By the fitted force constants, the lowest optical mode at Γ is 23 cm⁻¹, moving the atoms mostly perpendicular to c, with 46% of its kinetic energy on Cs (23% on Cs1 and 23% on Cs2), 39% on Cl (22% on Cl2 and 17% on Cl1) and 15% on V; and the lowest mode of the waves that double the cell, at A, is 13 cm⁻¹, moving the atoms mostly perpendicular to c, with 49% of its kinetic energy on Cs (33% on Cs2 and 16% on Cs1), 38% on Cl (25% on Cl2 and 13% on Cl1) and 12% on V. Under 40 cm⁻¹ the fit can be off by tens of cm⁻¹, and can hide a weak instability. A mode can be low because its atoms are heavy, so these shares needn't show which atom is held most loosely.", "At 300 K its phonons are strongly damped. Heat then also shifts their frequencies, which is left out, and can change the value by a third or more.", "A separate calculation of its harmonic spectrum, by frozen waves, found no imaginary mode at its own wavevectors.", "The remaining notes are on the crystal's structure and ground state.", "The magnetic order is undecided, since the lowest states are too close to rank with confidence.", "The gap depends on the order: in r²SCAN+U+rVV10 and on the same k-points, another state, with a net moment of 4.0 μB per formula unit, has a gap that is 0.28 eV narrower."]}, "run_times": {"this_property": ["Drawing of randomly displaced supercells: 2 s on 4 vCPUs (AMD EPYC).", "r²SCAN+U+rVV10 single point, 43 runs (spin-polarised): from 1.8 min (84 atoms, 3 k-points) to 20 min (140 atoms, 2×2×2 k-mesh) on 16 vCPUs (AMD EPYC), summing to 5.1 h.", "r²SCAN+U+rVV10 single point (84 atoms, 3 k-points, spin-polarised): 67 min on 16 vCPUs (AMD EPYC).", "r²SCAN+U+rVV10 single point, 6 runs (spin-polarised): from 46 min (112 atoms, 4 k-points) to 1.9 h (140 atoms, 3 k-points) on 32 vCPUs, summing to 8.1 h.", "r²SCAN+U+rVV10 single point, with its SCF unconverged (84 atoms, 16 k-points, spin-polarised): 34 min on 32 vCPUs (AMD EPYC).", "r²SCAN+U+rVV10 single point, with its SCF unconverged, 5 runs (spin-polarised): from 42 min (112 atoms, 3 k-points) to 81 min (140 atoms, 3 k-points) on 16 vCPUs (AMD EPYC), summing to 5.0 h.", "PBEsol+U single point (28 atoms, 32 k-points, spin-polarised): 48 s on 4 vCPUs (AMD EPYC).", "PBEsol+U search for the lowest filling of the orbitals (28 atoms, 4 k-points, spin-polarised, light settings): 80 s on 4 vCPUs (AMD EPYC).", "PBEsol+U single point (28 atoms, 32 k-points, spin-polarised): 33 s on 4 vCPUs (AMD EPYC).", "PBEsol+U single point (28 atoms, 50 k-points, spin-polarised): 17 s on 16 vCPUs (AMD EPYC).", "PBEsol+U relaxation (28 atoms, 32 k-points, spin-polarised, 6 steps): 22 s on 16 vCPUs (AMD EPYC).", "PBEsol+U single point with band energies, 2 runs (28 atoms, 50 k-points, spin-polarised): 26 s (bands at 33 k-points) and 29 s (bands at 26 k-points) on 16 vCPUs (AMD EPYC).", "PBEsol+U DFPT permittivity and Born charges with their ground state (28 atoms, 32 k-points, 32-point k-mesh for the field's response in a reduced basis, spin-polarised): 7.4 min on 16 vCPUs (AMD EPYC).", "phono3py and FourPhonon, phonon Boltzmann transport with three-phonon scattering and randomly sampled four-phonon processes, after a fit of force constants to given forces (28 atoms, 243 three-phonon q-points): 3.8 min on 16 vCPUs (AMD EPYC).", "Together these used 462 vCPU-hours."]}}